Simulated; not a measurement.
{"film": "amorphous Ga–Zn oxide (Ga:Zn = 5:1)", "defect": "one H in an oxygen vacancy", "method": "Plane-wave PAW DFT in VASP 6.6.1, with the potentials In_d, Ga_d_GW, Zn, O and H, at 450 eV, in a periodic amorphous cell of about 72 metal atoms, made self-consistent at the one k-point (¼, ¼, ¼). Each run begins with a rough one in PBEsol, which in a charged cell gives a BRMIX warning, as it starts from neutral atoms. Every run is a single point at a structure that r²SCAN relaxed in our DFT code, in a cell that a learned potential had quenched. A defect's structure is a minimum from a search about one site. It needn't be the lowest there, nor its charge the stable one. The cell has one defect for about 100 O, and a uniform background cancels any charge. Its O are matched to the perfect film's by the least movement, which also names any vacant site, and a distance from the defect is from the nearest of that site and its H. r²SCAN and LAK are meta-GGAs, and HSE06 is a screened hybrid. A shift is a core electron's binding energy, as XPS sees it, less its element's mean in the perfect cell. An initial-state shift has no hole, and is that of the depth of r²SCAN's 1s level, for the metals too. A shift with the hole comes from the cost in total energy of taking an electron from one atom's O 1s, In 3d, Ga 2p or Zn 2p shell and out of the cell, while the valence electrons relax, without spin, and the atoms and the other core electrons are held. That cost less the 1s level's depth is set against its mean over eight O, or two atoms of that metal, drawn at random from the perfect cell, and the difference is added to the initial-state shift. A defect's cell is aligned with the perfect one on the levels of the half of the atoms that lie furthest from the defect. The atoms described are any hydroxyl's O, the nearest metal to any H on metal and, where electrons are trapped, the nearby metal or pair of metals whose spheres gain most s electrons in r²SCAN. Beside an H, those must also match the metals that hold the electrons in our DFT code. If that leaves no O or no metal, the most changed one is added, which is that within 4 Å whose 1s level the defect moves most, up or down. In, Ga and Zn count as bonded to O within 2.65, 2.35 and 2.5 Å, and to H within 2.45, 2.2 and 2.25, and H to O within 1.3.", "film's_making": "The film is modelled by 8 cubic, periodic and stoichiometric cells of 174 atoms, with no surface and no hydrogen of their own. A learned potential cooled each from a melt, at 10 K/ps from 1,900 to 700 K, at no pressure. r²SCAN relaxed the cells to zero pressure, though a cube keeps a shear stress of about 1 GPa, and aged them: it put a vacancy (neutral, and +2) or a proton at each O, or a hydride beside each metal atom, relaxed, undid that and relaxed again, and kept any form that was over 0.04 eV lower with no O–O or metal–metal bond. A wider search can still find lower ones. A sputtered or ALD film isn't made so, and its structure may differ.", "known_errors": "An initial-state shift can have the wrong sign beside a defect: in our first 450 or so defects, r²SCAN's hole added 0.4 to 1.0 eV at a hydroxyl, and took 0.3 to 1.0 eV from a metal with trapped electrons, 0.2 ± 0.1 from a hydride's metal and 0.1 ± 0.2 from an O beside a vacancy. Beside a charged defect that was alone, with no free carriers, the shifts would be roughly 0.2 eV higher for each positive charge and lower for each negative one, which can be 100% of them, and that isn't added. The few drawn atoms leave the zero of the shifts with a hole unsure by about 0.04 eV, or 8% of a shift of 0.5 eV. In five defects' cells, a cutoff of 600 eV or four k-points moved r²SCAN's shifts by at most 0.01 eV, or 2% of their mean size. Between gases, such shifts were within about 5% of those of PySCF with all electrons, though each metal had only two or three gases. No larger cell was tried, and no second code has repeated a film.", "lab_check": "Against hydroxyls' measured O 1s shifts in eight crystalline hydroxides and oxyhydroxides, r²SCAN's were 14% (0.16 eV) off on average, mostly too small, which passes our bar of 25%. LAK's and HSE06's were 12% off. In amorphous InGaZnO₄, ZnGa₂O₄ and ZnAl₂O₄, seven separations of O 1s from a metal's line, less the same in that metal's own oxide, were 92% (0.23 eV) off in r²SCAN, which misses that bar, though the sources themselves scatter by 0.1 to 0.3 eV. The shifts of metal–metal bonds in GaSe and InSe had the right sign and were 33% too small, but are too few for a test. No shift at a vacancy or a hydride was checked.", "series": "XPS shifts: single H atoms in oxygen vacancies in amorphous Ga–Zn oxide (Ga:Zn = 5:1)", "cell": {"name": "cell 6, site 142", "atoms_with_no_defect": "Ga60 Zn12 O102", "side_Å": 12.78, "film's_density_g/cm³": 5.2}, "charge": "+1", "hydrogen_is": "H on metal", "metals_about_the_vacant_site_in_the_perfect_film": "Ga3", "atoms_within_4_Å_of_the_defect_or_described_below,_by_their_numbers_in_this_cell,_xyz_in_Å": "the vacant site: -0.04 -0.16 0.15; H 173: 0.00 0.00 0.00; Ga 15: 0.63 -1.45 -0.51; Ga 13: -0.92 1.44 -0.27; O 115: -0.74 2.12 1.52; O 165: -2.63 0.74 -0.13; O 123: 0.84 -2.62 0.99; O 101: -0.79 -2.55 -0.98; O 154: 2.32 -1.14 -1.06; O 162: -0.06 2.38 -1.52; Ga 8: -0.85 0.82 2.88; O 82: 2.31 -0.31 2.29; Ga 4: 1.29 -1.78 2.59; O 127: -0.20 -0.89 3.33; O 98: -1.29 -0.81 -2.91; O 164: -1.92 -2.63 1.94; O 132: -2.55 0.11 2.75; Ga 7: -1.07 -3.61 0.54; Ga 5: -2.15 -2.22 -2.25; O 114: 1.08 0.45 -3.64; O 97: 2.39 2.98 -0.27; Ga 52: -3.66 0.83 1.51", "about_this_form": ["The film doesn't go back once this defect is undone, so its changes include a lasting rearrangement."], "atoms": [{"line": "O 1s of atom 98", "is": "the most changed O within 4 Å", "neighbours_(and_how_many_O_each_metal_has)": "Ga at 1.78 Å (4 O), Ga at 1.83 Å (6 O)", "from_the_defect_Å": 3.28, "in_the_perfect_film": "Ga at 1.89 Å (6 O), Ga at 1.89 Å (4 O), Ga at 1.94 Å (4 O)", "moved_from_there_Å": 0.53, "initial-state_shift_in_r²SCAN_eV": -1.22, "of_which_the_change_from_the_perfect_film_eV": -1.24, "shift_with_the_hole_eV": {"r²SCAN": -1.25, "LAK": -1.25, "HSE06": -1.29}}, {"line": "Ga 2p of atom 15", "is": "the nearest metal to an H on metal", "neighbours": "O at 1.80, 1.86 and 1.91 Å; H at 1.66 Å; nearest metal Ga at 2.95 Å", "from_the_defect_Å": 1.6, "in_the_perfect_film": "O at 1.82, 1.87, 1.89 and 1.94 Å; nearest metal Ga at 2.87 Å", "moved_from_there_Å": 0.78, "initial-state_shift_in_r²SCAN_eV": 0.73, "of_which_the_change_from_the_perfect_film_eV": 0.52, "shift_with_the_hole_eV": {"r²SCAN": 0.52, "LAK": 0.5, "HSE06": 0.59}}], "other_atoms_within_4_Å": {"columns": "the atom (and its neighbours), its distance from the defect in Å, its initial-state shift in r²SCAN, and the change in that from the perfect film, in eV", "rows": ["Ga 13 (3 O and 1 H, was 4 O) 1.73 0.97 0.61", "O 115 (Ga3) 2.72 1.34 0.10", "O 165 (Ga3) 2.73 0.72 0.17", "O 123 (Ga3Zn, was Ga2Zn) 2.74 0.65 1.19", "O 101 (Ga3) 2.75 0.30 0.51", "O 154 (Ga2Zn) 2.79 -0.07 0.33", "O 162 (Ga3, was Ga2) 2.82 -0.14 0.28", "Ga 8 (4 O) 3.01 0.89 0.27", "O 82 (Ga2Zn) 3.18 -0.08 0.22", "Ga 4 (4 O) 3.21 0.23 0.52", "O 127 (Ga3) 3.27 0.51 0.15", "O 164 (Ga3) 3.58 -0.30 0.18", "O 132 (Ga3) 3.62 0.27 0.04", "Ga 7 (5 O) 3.62 -0.06 0.48", "Ga 5 (4 O) 3.80 -0.12 -0.47", "O 114 (Ga2Zn2) 3.83 -0.52 -0.06", "O 97 (Ga3) 3.83 0.59 0.12", "Ga 52 (4 O) 3.99 0.22 0.15"]}, "initial-state_shifts_in_r²SCAN_of_the_cell's_101_O": {"mean_change_from_the_perfect_film_of_the_13_within_4_Å_eV": 0.15, "greatest_eV": {"here": 1.34, "at_the_same_sites_in_the_perfect_film": 1.24}, "number_over_+0.8_eV": {"here": 3, "at_the_same_sites_in_the_perfect_film": 4}}, "rough_addition_to_the_shifts_beside_the_defect_if_it_were_alone,_with_no_background_or_free_carriers,_as_a_point_charge_in_the_film's_calculated_static_permittivity_eV": 0.24, "mean_seconds_for_one_hole_on_16_vCPUs,_with_the_last_two_starting_from_r²SCAN's_orbitals": {"the start in PBEsol": 276, "r²SCAN": 345, "LAK": 404, "HSE06": 3112}, "run_times": ["r²SCAN ground state, with core levels and field gradients, in VASP, 2 runs (174 atoms): 408 to 774 s each on 16 vCPUs (AMD EPYC).", "single points with a core hole in r²SCAN, then LAK, then HSE06, in VASP, 2 runs (174 atoms): 3,297 to 4,978 s each on 16 vCPUs (AMD EPYC).", "LAK ground state, with core levels and field gradients, in VASP (174 atoms): 511 s on 16 vCPUs (AMD EPYC).", "HSE06 ground state, with core levels and field gradients, in VASP (174 atoms): 2,668 s on 16 vCPUs (AMD EPYC)."]}